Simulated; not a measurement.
{"formula": "Sr2N2F", "space_group": "C2/c", "property": "relaxed structure and formation energy", "method": {"name": "r²SCAN", "program": "dft", "known_error": "On compounds other than oxides and halides in our tests, it missed measured formation enthalpies by 0.06 eV per atom and volumes by 1.6% on average. Its competing phases and elements may have used any of our builds. Put on one zero, their energies agreed within 0.13 meV per atom in nine of ten, but about one magnetic run in fifty ended in another state."}, "notes": ["A learned potential took the relaxation's first steps, and DFT finished it. No distortion of lower symmetry was looked for, except any that an order of spins or orbitals brings, so the crystal may be unstable against one.", "The hull is built from a list of measured and predicted phases of these elements, in the same method. Most of those were relaxed by a learned potential and then loosely by DFT, which in a few left the potential's cell as it was.", "The formation energy is relative to fcc Sr (ferromagnetic in r²SCAN, unlike the real metal; the moments lower that metal by about 8 meV per Sr atom), N₂ molecules and F₂ molecules.", "Our list of phases has no other structure of this formula, so none was compared."], "caution": "Some of these results are doubtful; see the notes after them.", "structure": {"cell": {"a": 13.336, "b": 4.326, "c": 6.515, "beta": 107.26}, "sites": [["Sr", "8f", 0.1382, 0.1759, 0.1104], ["N", "8f", 0.2212, 0.3675, 0.5162], ["F", "4e", 0, 0.9206, 0.25]], "relaxed_in": "r²SCAN", "before_relaxation": {"source": "a calculated one from the Alexandria database", "space_group": "C2/c", "cell": {"a": 13.63, "b": 4.281, "c": 6.612, "beta": 107.98}, "sites": [["Sr", "8f", 0.1392, 0.1784, 0.1126], ["N", "8f", 0.2222, 0.3688, 0.5165], ["F", "4e", 0, 0.9273, 0.25]]}}, "values": {"formation_energy_eV_per_atom": -1.683, "energy_above_hull_meV_per_atom": 76, "cohesive_energy_eV_per_atom": 4.49, "band_gap_eV": 0.0, "states_at_fermi_level_per_eV_per_atom": 0.11, "unenhanced_sommerfeld_coefficient_mJ_per_K2_per_mol_of_atoms": 0.25, "density_g_per_cm3": 4.11, "volume_Å3_per_atom": 17.95, "magnetic_order": "antiferromagnetic", "kind_of_order_is_decided_in_this_method": true, "net_moment_μB_per_formula_unit": 0.0, "dimensions_of_bonding": 3, "is_polar": false, "nearest_neighbours_Å": {"N–N": 1.33, "Sr–N": 2.43, "Sr–F": 2.54}, "neighbours": {"Sr": "5 N at 2.43 to 2.74 Å and 2 F at 2.54 and 2.55 Å", "N": "1 N at 1.33 Å and 5 Sr at 2.43 to 2.74 Å", "F": "4 Sr (2 at 2.54 and 2 at 2.55 Å)"}, "shortest_distances_of_other_pairs_Å": {"Sr–Sr": 3.6}, "lowest_mixture_of_other_formulas": [{"formula": "SrN2", "space_group": "I4/mmm", "share_of_atoms": 0.45, "formation_energy_eV_per_atom": -0.654, "structure_is_from": "the Materials Project"}, {"formula": "Sr2NF", "space_group": "R-3m", "share_of_atoms": 0.4, "formation_energy_eV_per_atom": -2.072, "structure_is_by_analogy": true}, {"formula": "SrF2", "space_group": "Fm-3m", "share_of_atoms": 0.15, "formation_energy_eV_per_atom": -4.24, "structure_is_from": "the Materials Project"}], "energy_above_that_mixture_meV_per_atom": 76}, "notes_on_the_results": {"notes": ["The states at the Fermi level are averaged over about 0.1 eV. Its bands overlap so little that this average may be what gives it most of them, so they and the Sommerfeld coefficient are only rough.", "Through its 5 N and 2 F, Sr shares faces with 4 Sr, edges with 4 Sr, and corners with 6 Sr.", "DFT often gives a metal weak moments that the real one lacks, so this one's may not be real.", "Any gap is under 0.05 eV, as the valence and conduction bands touch or nearly do.", "Its bands, in r²SCAN, touch or overlap only slightly, and that functional can close a real gap."]}, "run_times": {"relaxation_and_ground_state": ["The learned potential PET-MAD, first guess at the structure, which DFT may not use (10 atoms): 18 s on 4 vCPUs (Intel Xeon).", "r²SCAN single point, 2 runs (10 atoms): 12 s (200 k-points, light settings) and 13 s (72 k-points, spin-polarised) on 4 vCPUs (AMD EPYC).", "r²SCAN single point, 11 runs: from 8 s (10 atoms, 192 k-points, spin-polarised, light settings) to 34 s (10 atoms, 576 k-points, spin-polarised) on 16 vCPUs (AMD EPYC), summing to 3.0 min.", "r²SCAN relaxation, 4 runs: from 11 s (10 atoms, 225 k-points, 6 steps) to 27 s (10 atoms, 225 k-points, spin-polarised, 6 steps) on 16 vCPUs (AMD EPYC), summing to 79 s.", "r²SCAN single point with band energies, 3 runs (10 atoms, 576 k-points, spin-polarised): from 24 s (bands at 89 k-points) to 46 s (bands at 676 k-points) on 16 vCPUs (AMD EPYC), summing to 1.8 min.", "Together these used 1.7 vCPU-hours."]}}